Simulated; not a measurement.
{"formula": "Ca2CrTaO6", "space_group": "P2_1/c", "property": "phonon spectrum", "method": {"name": "harmonic phonons by finite displacements in r²SCAN+U", "program": "The DFT code for the forces and phonopy 4.13 for the interpolation, with our own scripts for the force constants and sums", "known_error": "In our tests of r²SCAN on magnetic insulators, mostly with a U, the highest optical frequency at Γ, without any longitudinal shift, was typically 1% from the measured one and at worst 35% (17 crystals), and the entropy, which lacks the spins' part, up to 22% too low (4)."}, "notes": ["The force constants are from frozen waves at 8 distinct wavevectors, on a superlattice that is at least 10 Å across.", "The LO–TO splitting is from Born charges and ε∞ found by perturbation theory with PBEsol+U, on the crystal as relaxed in PBEsol+U, with a U of 2.8 eV on Cr, so the longitudinal modes and the highest frequency are less sure than the rest.", "The sums over the modes are given whether or not the crystal survives to each temperature, and leave out anharmonicity, thermal expansion and the spins' part.", "An instability between the calculated wavevectors could be missed, as could a weak one to a uniform strain.", "The Debye temperature is that of a Debye spectrum with the same mean frequency, and can lie far from the usual one, which rests on the sound waves.", "The dispersion's lines are in the reciprocal axes of the conventional cell, and run from Γ up to the wave that doubles the primitive cell. A point with * is interpolated, which is least sure for the lowest branches, and can make a real mode imaginary. At ζ = 0 the longitudinal modes have their shift for that direction.", "Wavevectors q are in the reciprocal axes of the conventional cell.", "The values leave out spin–orbit coupling.", "The remaining notes are on the crystal's structure and ground state.", "In our tests on oxides, the gap in r²SCAN with a U missed measured ones by 0.5 eV on average, and was about as often too wide as too narrow.", "r²SCAN+U can choose the wrong magnetic order, or give one to a crystal that really has none."], "caution": "The crystal's structure or ground state is in some doubt; see the notes after the results.", "values": {"has_imaginary_modes": false, "highest_frequency_cm-1": 829, "optical_frequencies_at_gamma_cm-1": [101, 111, 152, 154, 156, 169, 172, 185, 185, 187, 196, 199, 203, 207, 218, 223, 245, 253, 256, 265, 271, 271, 283, 285, 292, 303, 324, 325, 326, 327, 343, 350, 357, 374, 379, 383, 383, 387, 435, 437, 450, 455, 461, 486, 504, 545, 552, 559, 567, 573, 578, 625, 627, 633, 765, 812, 829], "frequencies_at_zone_boundary_cm-1": {"q = (0, 0, 1/2)": [77, 77, 83, 83, 142, 142, 149, 149, 169, 169, 179, 179, 191, 191, 205, 205, 215, 215, 237, 237, 248, 248, 270, 270, 287, 287, 292, 292, 316, 316, 331, 331, 340, 340, 353, 353, 370, 370, 378, 378, 439, 439, 455, 455, 472, 472, 487, 487, 552, 552, 572, 572, 605, 605, 628, 628, 765, 765, 822, 822], "q = (1/2, 1/2, 1/2)": [90, 90, 101, 101, 144, 144, 149, 149, 158, 158, 169, 169, 173, 173, 203, 203, 204, 204, 253, 253, 261, 261, 266, 266, 284, 284, 288, 288, 323, 323, 337, 337, 344, 344, 373, 373, 382, 382, 396, 396, 429, 429, 431, 431, 489, 489, 504, 504, 545, 545, 560, 560, 567, 567, 633, 633, 761, 761, 813, 813], "q = (1/2, 0, 0)": [90, 101, 105, 119, 130, 132, 136, 149, 152, 170, 177, 196, 199, 200, 209, 213, 218, 225, 229, 231, 246, 250, 251, 260, 269, 282, 294, 302, 305, 315, 329, 329, 356, 363, 366, 376, 378, 379, 392, 403, 412, 415, 437, 442, 478, 483, 512, 514, 574, 576, 589, 589, 606, 609, 616, 623, 766, 768, 821, 821], "q = (0, 1/2, 1/2)": [99, 99, 109, 109, 130, 130, 132, 132, 158, 158, 197, 197, 202, 202, 218, 218, 226, 226, 230, 230, 257, 257, 269, 269, 289, 289, 292, 292, 310, 310, 328, 328, 353, 353, 365, 365, 374, 374, 399, 399, 425, 425, 446, 446, 466, 466, 500, 500, 583, 583, 589, 589, 613, 613, 618, 618, 768, 768, 821, 821], "q = (1/2, 0, 1/2)": [101, 101, 105, 105, 126, 126, 150, 150, 165, 165, 175, 175, 206, 206, 210, 210, 220, 220, 223, 223, 242, 242, 269, 269, 276, 276, 291, 291, 317, 317, 325, 325, 352, 352, 370, 370, 383, 383, 402, 402, 416, 416, 430, 430, 495, 495, 505, 505, 565, 565, 576, 576, 609, 609, 617, 617, 765, 765, 819, 819], "q = (0, 1/2, 0)": [104, 104, 109, 109, 122, 122, 152, 152, 168, 168, 176, 176, 190, 190, 208, 208, 213, 213, 246, 246, 256, 256, 271, 271, 284, 284, 300, 300, 316, 316, 338, 338, 348, 348, 354, 354, 371, 371, 401, 401, 427, 427, 440, 440, 477, 477, 497, 497, 564, 564, 587, 587, 611, 611, 616, 616, 766, 766, 819, 819], "q = (1/2, 1/2, 0)": [109, 109, 112, 112, 123, 123, 147, 147, 154, 154, 165, 165, 196, 196, 204, 204, 225, 225, 236, 236, 245, 245, 257, 257, 289, 289, 307, 307, 316, 316, 336, 336, 358, 358, 373, 373, 391, 391, 403, 403, 415, 415, 418, 418, 496, 496, 502, 502, 551, 551, 555, 555, 603, 603, 624, 624, 766, 766, 813, 813]}, "dispersion_cm-1": {"(ζ, 0, 0)": {"ζ = 0": [0, 0, 0, 101, 111, 153, 154, 156, 170, 172, 185, 185, 192, 196, 199, 203, 212, 218, 223, 245, 253, 256, 271, 271, 283, 285, 289, 303, 310, 325, 326, 327, 333, 343, 350, 357, 374, 379, 383, 385, 434, 437, 450, 455, 461, 479, 486, 504, 545, 552, 559, 567, 574, 625, 627, 633, 742, 765, 812, 829], "ζ = 1/4*": [76, 77, 103, 111, 121, 133, 155, 157, 165, 174, 179, 183, 185, 195, 202, 205, 209, 216, 229, 234, 238, 268, 268, 269, 277, 279, 299, 302, 312, 317, 318, 328, 349, 350, 361, 366, 372, 380, 389, 393, 421, 425, 438, 450, 471, 495, 498, 505, 555, 566, 570, 578, 590, 619, 622, 628, 754, 770, 815, 827], "ζ = 1/2": [90, 101, 105, 119, 130, 132, 136, 149, 152, 170, 177, 196, 199, 200, 209, 213, 218, 225, 229, 231, 246, 250, 251, 260, 269, 282, 294, 302, 305, 315, 329, 329, 356, 363, 366, 376, 378, 379, 392, 403, 412, 415, 437, 442, 478, 483, 512, 514, 574, 576, 589, 589, 606, 609, 616, 623, 766, 768, 821, 821]}, "(0, ζ, 0)": {"ζ = 0": [0, 0, 0, 101, 111, 153, 154, 156, 169, 172, 185, 187, 187, 196, 199, 203, 207, 223, 223, 245, 256, 259, 265, 271, 273, 285, 292, 295, 312, 324, 325, 326, 329, 350, 357, 360, 379, 383, 383, 387, 430, 435, 450, 455, 458, 461, 486, 506, 545, 553, 566, 573, 578, 625, 627, 633, 741, 765, 812, 829], "ζ = 1/4*": [63, 64, 101, 111, 114, 133, 154, 159, 167, 174, 175, 179, 184, 195, 202, 210, 212, 221, 230, 240, 252, 253, 268, 275, 278, 289, 299, 304, 313, 316, 333, 340, 344, 346, 349, 357, 360, 383, 390, 414, 418, 422, 448, 455, 462, 467, 494, 504, 557, 569, 571, 572, 584, 620, 625, 630, 751, 766, 813, 828], "ζ = 1/2": [104, 104, 109, 109, 122, 122, 152, 152, 168, 168, 176, 176, 190, 190, 208, 208, 213, 213, 246, 246, 256, 256, 271, 271, 284, 284, 300, 300, 316, 316, 338, 338, 348, 348, 354, 354, 371, 371, 401, 401, 427, 427, 440, 440, 477, 477, 497, 497, 564, 564, 587, 587, 611, 611, 616, 616, 766, 766, 819, 819]}, "(0, 0, ζ)": {"ζ = 0": [0, 0, 0, 101, 111, 153, 154, 156, 172, 176, 185, 185, 196, 198, 199, 203, 207, 218, 223, 245, 253, 256, 266, 271, 283, 285, 285, 303, 318, 324, 325, 327, 335, 343, 350, 357, 374, 382, 383, 386, 435, 437, 450, 455, 459, 461, 486, 504, 545, 552, 559, 567, 578, 625, 627, 633, 746, 765, 812, 829], "ζ = 1/4*": [42, 46, 80, 96, 105, 150, 152, 162, 168, 172, 178, 190, 194, 194, 204, 206, 209, 216, 229, 238, 247, 260, 271, 273, 277, 286, 287, 307, 310, 322, 325, 328, 338, 342, 352, 356, 372, 378, 378, 383, 436, 440, 450, 459, 461, 469, 482, 500, 547, 556, 567, 573, 576, 624, 626, 630, 754, 767, 815, 828], "ζ = 1/2": [77, 77, 83, 83, 142, 142, 149, 149, 169, 169, 179, 179, 191, 191, 205, 205, 215, 215, 237, 237, 248, 248, 270, 270, 287, 287, 292, 292, 316, 316, 331, 331, 340, 340, 353, 353, 370, 370, 378, 378, 439, 439, 455, 455, 472, 472, 487, 487, 552, 552, 572, 572, 605, 605, 628, 628, 765, 765, 822, 822]}}, "density_of_states": {"bin_width_cm-1": 50, "percent_of_modes": [0, 3, 8, 12, 11, 10, 10, 10, 7, 5, 2, 8, 5, 0, 0, 3, 3]}, "mean_frequency_cm-1": 356, "mean_frequency_by_element_cm-1": {"Ca": 211, "Cr": 322, "Ta": 185, "O": 439}, "debye_temperature_of_the_mean_frequency_K": 683, "widest_gap_cm-1": 106, "branch_groups": [{"branches": 48, "range_cm-1": [0, 514], "kinetic_energy_percent": {"O": 51, "Ca": 25, "Cr": 12, "Ta": 12}}, {"branches": 8, "range_cm-1": [545, 634], "kinetic_energy_percent": {"O": 98}}, {"branches": 2, "range_cm-1": [740, 771], "kinetic_energy_percent": {"O": 95}}, {"branches": 2, "range_cm-1": [812, 829], "kinetic_energy_percent": {"O": 98}}], "zero_point_energy_meV_per_atom": 66.2, "vibrational_free_energy_meV_per_atom": {"50 K": 66, "100 K": 65, "200 K": 57, "298 K": 42, "600 K": -42, "1000 K": -208}, "vibrational_entropy_J_per_K_mol_atoms": {"50 K": 0.8, "100 K": 3.8, "200 K": 11.6, "298 K": 18.5, "600 K": 33.5, "1000 K": 45.7}, "isochoric_heat_capacity_J_per_K_mol_atoms": {"50 K": 2.1, "100 K": 7.4, "200 K": 15.2, "298 K": 19.2, "600 K": 23.2, "1000 K": 24.3}, "isochoric_specific_heat_at_298_K_J_per_g_K": 0.47, "mean_on_site_force_constant_N_per_m": {"Ca": 121, "Cr": 356, "Ta": 518, "O": 213}, "rms_displacement_along_one_axis_at_298_K_Å": {"Ca": 0.08, "Cr": 0.052, "Ta": 0.051, "O": 0.076}, "rms_displacement_along_one_axis_at_0_K_Å": {"Ca": 0.048, "Cr": 0.035, "Ta": 0.026, "O": 0.055}, "rms_displacement_by_axis_at_298_K_Å": {"Ca": {"a": 0.079, "b": 0.079, "c": 0.081}, "Cr": {"a": 0.053, "b": 0.052, "c": 0.052}, "Ta": {"a": 0.052, "b": 0.051, "c": 0.052}, "O": {"a": 0.074, "b": 0.076, "c": 0.076}}}, "structure": {"cell": {"a": 5.406, "b": 5.517, "c": 9.393, "beta": 124.93}, "sites": [["Ca", "4e", 0.2383, 0.0454, 0.7486], ["Cr", "2a", 0, 0, 0], ["Ta", "2d", 0.5, 0, 0.5], ["O", "4e", 0.1639, 0.2067, 0.4574], ["O", "4e", 0.2495, 0.7088, 0.455], ["O", "4e", 0.3343, 0.0235, 0.2503]], "relaxed_in": "r²SCAN+U (U = 1 eV on Cr)", "starting_structure": "a calculated one from the Materials Project"}, "ground_state": {"method": "r²SCAN+U", "program": "dft", "energy_above_hull_meV_per_atom": 0, "magnetic_order": "antiferromagnetic"}, "notes_on_the_results": {"notes": ["The optical frequencies at Γ are without the shift of the longitudinal modes, which takes none above the highest.", "The zone's boundary is listed only where a wave doubles the cell. The softest mode there has 54% of its kinetic energy on Ta, 19% on O and 17% on Ca, and moves the atoms mostly along a. Ta moves furthest.", "The forces are those of its calculated antiferromagnetic order at 0 K.", "The remaining notes are on the crystal's structure and ground state.", "Learned potentials relaxed some other structures of this formula and put them higher, and DFT didn't calculate them, so one may still be lower."]}, "run_times": {"this_property": ["r²SCAN+U single point, 145 runs (spin-polarised): from 14 s (20 atoms, 64 k-points) to 58 s (40 atoms, 32 k-points) on 16 vCPUs (AMD EPYC), summing to 81 min.", "PBEsol+U single point (20 atoms, 36 k-points, spin-polarised): 14 s on 4 vCPUs (AMD EPYC).", "PBEsol+U single point (20 atoms, 200 k-points, spin-polarised): 23 s on 16 vCPUs (AMD EPYC).", "PBEsol+U relaxation (20 atoms, 36 k-points, spin-polarised, 5 steps): 15 s on 16 vCPUs (AMD EPYC).", "PBEsol+U single point with band energies, 3 runs (20 atoms, 200 k-points, spin-polarised): from 17 s (bands at 51 k-points) to 49 s (bands at 153 k-points) on 16 vCPUs (AMD EPYC), summing to 86 s.", "PBEsol+U DFPT permittivity and Born charges with their ground state (20 atoms, 72 k-points, further k-points of its own for the field's response, spin-polarised): 1.9 min on 16 vCPUs (AMD EPYC).", "phonopy, phonon spectrum and thermal properties from given force constants (20 atoms): 6 s on 4 vCPUs (AMD EPYC).", "phonopy, phonon density of states from given force constants (20 atoms): 3 s on 4 vCPUs (AMD EPYC).", "phonopy, phonon dispersion from given force constants (20 atoms): 2 s on 4 vCPUs (AMD EPYC).", "Together these used 23 vCPU-hours."]}}